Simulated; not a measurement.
{"formula": "CuGaO2", "space_group": "Pna2_1", "property": "point defect", "of": {"defect": "Ga vacancy"}, "method": {"name": "r²SCAN supercell at one k-point, searched from several starting structures in PBEsol, corrected for its size, and set against HSE06's band edges", "program": "VASP 6.6.1, with our DFT code for the band edges and the permittivity, and pydefect 0.10.1 for the correction"}, "notes": ["Charges from +1 to −3 were calculated, in a supercell of 64 atoms whose images lie 10.1 Å apart. There, at one mean-value k-point, away from Γ, VASP relaxed 27 defect structures with PBEsol, and then, with r²SCAN, the best at each charge that the defect held. A relaxation stops, often at its first step in the second functional, once it is predicted to gain under 4 meV more in the first or 8 meV in the second, and that gain is counted. One that runs out of steps may have up to 50 meV left. The size correction (after Kumagai and Oba) uses a static permittivity of 8.4 to 14.0 by axis.", "Only the nearest neighbours are listed, so longer bonds may be left out.", "The remaining notes are on the crystal's structure and ground state.", "r²SCAN binds monovalent Cu in oxides too weakly against divalent Cu and the metal, by about 0.1 eV for each Cu atom in our test against measurement. So it makes Cu₂O unstable against CuO and Cu, though the real one is stable.", "r²SCAN puts Cu's and Ag's filled d levels too high, so such a compound's gap is typically 0.8 to 1.5 eV too narrow, and can close."], "caution": "Some of these results are doubtful; see the notes after them.", "structure": {"cell": {"a": 5.5, "b": 6.618, "c": 5.236}, "sites": [["Cu", "4a", 0.0133, 0.1201, 0], ["Ga", "4a", 0.0799, 0.6229, -0.0384], ["O", "4a", 0.0584, 0.6032, 0.6083], ["O", "4a", 0.1001, 0.1548, 0.5669]], "relaxed_in": "r²SCAN", "starting_structure": "a calculated one from the Materials Project"}, "values": {"stable_charges": null, "transition_levels": null, "formation_energy_with_fermi_level_at_valence_band_top_eV": null, "formation_energy_with_fermi_level_in_mid_gap_eV": null}, "ground_state": {"method": "r²SCAN", "program": "our DFT code", "energy_above_hull_meV_per_atom": 174, "magnetic_order": "none"}, "notes_on_the_results": {"notes": ["The band edges are HSE06's, by our DFT code, 1.6 eV apart. Aligned by the mean electrostatic potential, HSE06's valence-band top lies 1.07 eV below r²SCAN's, and its conduction-band bottom 0.06 eV below r²SCAN's, whose gap is 0.54 eV with the supercell's settings. Unless it is said below, a deep level stays put while those edges move, so its depth changes by that edge's shift.", "The defect's levels aren't settled, since at a charge of −1 the whole cell rearranged. Started from the same rearrangement, the perfect supercell falls by 0.29 eV in PBEsol, so at the search's rough settings the crystal itself isn't stable.", "The study goes on without counting those runs of the defect, so none of the numbers below is settled. Started from the distortion around one of the defect's states, the perfect supercell falls by 0.38 eV in PBEsol, and each state's energy may hold a gain of that kind. As the Fermi level rises through the gap, the defect's charge goes from 0 to −1, then −2, then −3. (0/−1) isn't settled: at a charge of 0, a further hole may well be held like the one before it, but this method can't show by how much. (−1/−2) isn't settled: at a charge of −1, a state that holds its hole may be missing. (−2/−3) lies 1.35 eV above the valence-band top and 0.20 eV below the conduction-band bottom: its hole traps itself on and around one Cu (one with 4 O neighbours). That comes from the closed shell's own orbital, counted from the band edge, which avoids the self-interaction that spreads such a carrier. This level moves with that edge, so HSE06's shift is no part of its depth. It isn't known whether the defect can turn positive.", "At a charge of −3, one Cu atom nearby moves 1.1 Å towards the site, and then has 2 O at 1.84 to 1.88 Å, while 4 other Cu atoms move 0.6 to 0.7 Å towards the site. At a charge of −2 the defect has the trapped hole. 44% of its orbital is on one Cu, with 37% on another Cu nearby. The first Cu's 4 bonds to O, of 2.03 to 2.24 Å, shorten by between 0.02 and 0.16 Å.", "Formation energy, not settled: 1.39 eV with the Fermi level in mid-gap (2.49 eV or less at the valence-band top and −0.36 eV at the conduction-band bottom), under the conditions of growth that favour the defect most, with a chemical potential, counted from the element at 0 K, of −2.91 eV for Ga, in equilibrium with elemental Cu, solid CuO from the Materials Project and solid Ga₂O₃ from the Materials Project. Where the energy is below zero, the defect would form until it had moved the Fermi level. These energies put the crystal 161 meV per atom above its competing phases of other formulas, so it is taken as level with them, which narrows the chemical potentials' range or fixes them.", "At a charge of −2 the defect can capture an electron from the conduction-band bottom, which frees 0.20 eV. Its luminescence isn't settled, since its levels aren't, so these numbers are only for information. The atoms then move, by 3.3 amu^½ Å in mass-weighted distance, and give 0.21 eV to phonons, which is more than that, so it gives off no light. Of that relaxation, 0.07 eV is the correction for the cell's size, mostly for the ions' polarisation beyond it. The motion and its forces are only those within the cell. By the forces that set off that motion, the phonons' mean energy is 43 meV, and so the Huang–Rhys factor is 4.8. The two states' parabolas cross 0.00 eV up, which is the classical barrier to capture without light. Any error in HSE06's gap passes into these energies.", "At a charge of −1 at least one starting structure didn't settle, or rearranged the whole cell, and is left out. At a charge of −1 or above, the vacancy's holes can bond the anions around it in many ways. So further starting structures brought those anions together, or moved one towards the empty site. The most promising new structures, if any, were also relaxed in r²SCAN, and count where it finds them clearly lower. A still lower one isn't ruled out.", "These further numbers aren't settled. A state at a charge of −1 isn't counted, since the whole cell rearranged. If it is counted, then by r²SCAN's own states, at −1, −2 and −3, without the trapped one, (−1/−3) lies 0.13 eV below the conduction-band bottom, and (−1/−2) lies 0.74 eV inside the conduction band. A carrier in a wide orbital is counted from its band edge there, and moves with it from r²SCAN to HSE06. The energy of so spread a hole depends on the cell. At its one k-point, the perfect crystal's highest filled level lies 0.00 eV below the valence-band top. A rearranged cell's energy may include the 0.29 eV that the perfect supercell gains too. The formation energy in mid-gap is then 0.67 eV, under the conditions of growth that favour the defect most.", "The remaining notes are on the crystal's structure and ground state.", "The crystal lies 174 meV per atom above another structure of this formula, one from the Materials Project in space group R-3m."], "on_the_method": {"known_error": "This sort of defect wasn't checked systematically, but donors' levels deeper than 0.1 eV were 0.4 eV from measured ones on average, and anion vacancies' 0.6 eV; formation energies were 0.5 eV off for Schottky and Frenkel pairs, nearly all in halides, and a like calculation of neutral oxygen vacancies was 0.8 eV off."}}, "run_times": {"this_property": ["Our DFT code, r²SCAN single point (16 atoms, 48 k-points): 16 s on 4 vCPUs (Intel Xeon Platinum 8259CL).", "Our DFT code, HSE06 single point (16 atoms, 72 k-points): 64 s on 16 vCPUs (AMD EPYC).", "Our DFT code, r²SCAN single point with band energies (16 atoms, 108 k-points, bands at 4 k-points): 11 s on 4 vCPUs (AMD EPYC 9R45).", "Our DFT code, r²SCAN DFPT Γ-point phonons, permittivity and Born charges with their ground state (16 atoms, 200 k-points, further k-points of its own for the field's response): 18 min on 4 vCPUs (Intel Xeon Platinum 8488C).", "pydefect, finite-size charge corrections, 42 runs: 2 to 3 s each on 4 vCPUs, summing to 1.7 min.", "Its runs, timed or not, include those on the perfect crystal, and any on an element, but not those behind its hull of competing phases."]}}